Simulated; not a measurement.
{"formula": "Li2CeAcSe4", "space_group": "P2/m", "property": "electric field gradients and quadrupole couplings", "method": {"name": "r²SCAN+rVV10", "program": "dft", "known_error": "In our tests on 74 crystals, none a known magnet or with a U, 83 quadrupole couplings lay typically 10% from the measured ones, but small ones can be far off, and in four salts with nearly degenerate d orbitals Fe's Mössbauer splittings were mostly 1.6 to 3 times too large."}, "notes": ["The gradients are for atoms at rest. Vzz is the tensor's principal value of largest size. A coupling is the size of eQVzz/h, for the isotope's tabulated quadrupole moment Q (Stone, IAEA, INDC(NDS)-0833, 2021). A site's number counts its element's sites in the structure's order.", "Spin–orbit coupling is left out, which can move the gradients at and beside Ce. In our tests it moved some heavy elements' by next to nothing, and Bi's in Bi₂Se₃ by over half.", "We haven't compared a gradient at Ac with measurement, so the known error doesn't cover it.", "The gradients are those of the magnetic state, whose order, uneven filling of the orbitals or slight distortion can give a site a gradient or an asymmetry that the structure's symmetry forbids. Where it makes a site's atoms differ, the largest is given. An NQR line leaves out the hyperfine field of that order, which would split it.", "The remaining notes are on the crystal's structure and ground state.", "r²SCAN leaves the 4f electron of trivalent Ce at the Fermi level, which can make an insulator a metal. A partly filled 4f shell has several states in r²SCAN, and a calculation can end in one that is up to 0.1 eV per atom above the lowest.", "r²SCAN+rVV10 can choose the wrong magnetic order, or give one to a crystal that really has none."], "caution": "The crystal's structure or ground state is in some doubt; see the notes after the results.", "structure": {"cell": {"a": 6.951, "b": 4.327, "c": 7.503, "beta": 111.12}, "sites": [["Li", "1a", 0, 0, 0], ["Li", "1f", 0, 0.5, 0.5], ["Ce", "1e", 0.5, 0.5, 0], ["Ac", "1g", 0.5, 0, 0.5], ["Se", "2m", 0.2382, 0, 0.7549], ["Se", "2n", 0.234, 0.5, 0.2347]], "relaxed_in": "r²SCAN+rVV10", "starting_structure": "a calculated one from the Alexandria database"}, "values": {"sites": {"Li1": {"Vzz_1e21_V_per_m2": 0.028, "asymmetry": 0.28, "Vzz_axis": "at 67° to its shortest bond (to Se)", "isotope": "7Li", "quadrupole_coupling_size_MHz": 0.027, "highest_NQR_line_MHz": 0.014}, "Li2": {"Vzz_1e21_V_per_m2": 0.038, "asymmetry": 0.19, "Vzz_axis": "at 63° to its shortest bond (to Se)", "isotope": "7Li", "quadrupole_coupling_size_MHz": 0.036, "highest_NQR_line_MHz": 0.018}, "Ce": {"Vzz_1e21_V_per_m2": null}, "Ac": {"Vzz_1e21_V_per_m2": 8.08, "asymmetry": 0.43}, "Se1": {"Vzz_1e21_V_per_m2": -2.23, "asymmetry": 0.65}, "Se2": {"Vzz_1e21_V_per_m2": 2.0, "asymmetry": 0.1}}}, "ground_state": {"method": "r²SCAN+rVV10", "program": "dft", "energy_above_hull_meV_per_atom": 66, "magnetic_order": "ferromagnetic", "kind_of_order_is_decided_in_this_method": false}, "notes_on_the_results": {"notes": ["In 10²¹ V/m², Vzz comes out as +2.44 (asymmetry 0.20) at Ce. That isn't given as a value, since the f shell may be partly filled, and this calculation can't be relied on for which of its orbitals are filled.", "The remaining notes are on the crystal's structure and ground state.", "The magnetic order is undecided, since the lowest states are too close to rank with confidence.", "The magnetic order is in doubt, since the runs that ranked the orders may have filled the orbitals differently.", "Beside the open 4f shell of trivalent Ce, the gap in r²SCAN+rVV10 usually opens at the 4f levels, and one of this size was typically a third of HSE06's in our tests."]}, "run_times": {"this_property": ["r²SCAN+rVV10 single point with electric field gradients (8 atoms, 200 k-points, spin-polarised): 68 s on 16 vCPUs (Intel Xeon)."]}}